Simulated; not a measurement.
{"formula": "Ni2PuO6", "space_group": "Pnnm", "property": "orbital make-up of the electronic states", "method": {"name": "r²SCAN+U (U = 2.4 eV on Ni and 1 eV on Pu), with Löwdin's projections of the states", "program": "dft", "known_error": "We haven't tested it with a U on an f shell, and without a U another choice of orbitals often changes a share by 10 to 60% of itself, and typically moves a centre by 0.1 eV, or by 0.3 for an early metal's d and 0.7 for a metal's p."}, "notes": ["The DFT code projects the states on free atoms' orbitals, made orthogonal by Löwdin's method, and our own script averages over energy, so counts and shares are approximate.", "A shell's centre is the mean energy of the middle 80% of its filled states, over all its element's atoms, and its marks are the means around their 10% and 90% points. Its count includes its share of the bonds, so a formally empty shell has one too.", "What a shell has below the lowest energy that is counted, as in the 2s bands of N, O and F, is left out, so its count can be short.", "Energies are from the Fermi level, and states are counted down to −12 eV. A shell may have gaps between its marks, so its centre is a mean and needn't be a level. Weight in a distant band can pull a mark far out, and the centre too.", "The U lowers the filled states of the shell that it acts on and raises the empty ones, so these figures depend on its size.", "In reality the 5f states of Pu are much changed by spin–orbit coupling and by correlation, which are left out, so their figures are only a rough guide.", "Densities of states are of both spins, and are converged to about 5%, except beside narrow peaks and in dips. Those at the Fermi level are averaged over about 0.1 eV, so beside a steep edge they take in its tail.", "The rest of the states lies in shells that aren't named, such as most elements' outer s, or in no orbital, as between the atoms. Most metals' empty p shells aren't projected on, so their neighbours' counts and shares take in part of that weight.", "The d shell of Pu is wide enough to take in part of the neighbours' states, so its weight in the filled states and at the Fermi level can be too high.", "The remaining notes are on the crystal's structure and ground state.", "r²SCAN+U can choose the wrong magnetic order, or give one to a crystal that really has none."], "caution": "The crystal's structure or ground state is in some doubt; see the notes after the results.", "values": {"filled_shells": {"Ni 3d": {"electrons_per_atom": 8.1, "centre_eV": -3.39, "lower_mark_eV": -5.6, "upper_mark_eV": -1.3}, "Pu 6d": {"electrons_per_atom": 1.6, "centre_eV": -4.51, "lower_mark_eV": -6.2, "upper_mark_eV": -2.1}, "Pu 5f": {"electrons_per_atom": 4.7, "centre_eV": -2.36, "lower_mark_eV": -4.5, "upper_mark_eV": -1.0}, "O 2p": {"electrons_per_atom": 4.6, "centre_eV": -3.14, "lower_mark_eV": -5.6, "upper_mark_eV": -0.8}}, "states_at_the_fermi_level_per_eV_per_atom": 0.3, "mean_states_per_eV_per_atom_in_ranges_from_the_fermi_level": {"−1.5 to 0 eV": 0.66, "−0.3 to 0 eV": 0.36, "0 to 0.3 eV": 0.24, "0 to 1.5 eV": 0.18}, "shares_at_the_fermi_level_percent": {"O 2p": 60, "Ni 3d": 22, "Pu 5f": 13, "Pu 6d": 1, "the rest": 4}, "states_at_the_fermi_level_per_eV_per_atom_of_its_element": {"Ni 3d": 0.3, "Pu 6d": 0.015, "Pu 5f": 0.36, "O 2p": 0.27}}, "structure": {"cell": {"a": 4.54, "b": 5.099, "c": 8.784}, "sites": [["Ni", "4e", 0, 0, 0.1832], ["Pu", "2c", 0, 0.5, 0], ["O", "4g", 0.2143, 0.1725, 0], ["O", "8h", 0.2417, 0.6745, 0.1682]], "relaxed_in": "r²SCAN+U (U = 2.4 eV on Ni and 1 eV on Pu)", "starting_structure": "a calculated one from the Alexandria database"}, "ground_state": {"method": "r²SCAN+U", "program": "dft", "energy_above_hull_meV_per_atom": 216, "magnetic_order": "ferromagnetic"}, "notes_on_the_results": {"notes": ["Within 1.5 eV of the Fermi level the density of states, per eV and atom and averaged over about 0.1 eV, is highest (1.06) at −0.65 eV. Unaveraged, it is under 0.002, as in a gap or a very light band, from about +0.62 to +0.87 eV.", "The remaining notes are on the crystal's structure and ground state.", "The ground state's moments on plutonium are the spins alone, without the orbital moments that spin–orbit coupling brings. The real moments on plutonium, and their order, may be quite different, or they may vanish.", "The electrons with a U may settle in several states, and this is the lowest that a search found in this cell.", "The crystal comes out as a metal with its U, which suits insulators: a U favours moments, and an order of charges or orbitals that would open a gap can be missed."]}, "run_times": {"this_property": ["r²SCAN+U single point with density of states (18 atoms, 224 k-points, 1,560-point k-mesh for the density of states, spin-polarised): 68 s on 16 vCPUs (AMD EPYC)."]}}